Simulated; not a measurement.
{"formula": "SiP2", "space_group": "Pbam", "property": "one free layer's structure and bands, and the energy to peel it off the crystal", "method": {"name": "r²SCAN+rVV10, with HSE06 for the gap that is marked so", "program": "dft", "known_error": "In our tests its exfoliation energies lay within the wide scatter of measurements for three crystals and 35% under the one measurement for a fourth, the gaps of 11 monolayers were on average a fifth narrower than tunnelling spectra give on a substrate (which itself narrows them), and the ionisation energies of three dichalcogenides were within 0.15 eV of the usual values on a substrate, so that with the narrow gaps their affinities came out 0.4 to 0.6 eV too large, while wide-gap BN's ionisation energy was 1.5 eV too small. Those tests were all without HSE06."}, "notes": ["X lies along the layer's a, and Y along its b.", "The layer's values leave out spin–orbit coupling.", "The layer was relaxed with about 14 Å of vacuum between its images, keeping its symmetry, and wasn't tested for distortions or unstable vibrations. Its cell is converged to about 0.3% by its stress, with any steps made between relaxations in fixed cells.", "The space group and the ground state are the bulk crystal's, as are the sizes of the errors in the later notes, though their warnings about the method hold for the layer too.", "The remaining notes are on the crystal's structure and ground state.", "The gap in r²SCAN+rVV10 is typically 20 to 30% too narrow, by our tests."], "caution": "Some of these results are doubtful; see the notes after them.", "values": {"exfoliation_energy_meV_per_Å2": 18.5, "exfoliation_energy_meV_per_atom": 53, "exfoliation_energy_from_a_better_stacking_meV_per_Å2": 19.4, "layer_band_gap_eV": 1.74, "layer_gap_is_direct": true, "layer_valence_top_at": "a point 0.8 of the way from Γ to Y", "layer_conduction_bottom_at": "a point 0.8 of the way from Γ to Y", "layer_band_gap_hse06_eV": 2.24, "layer_ionisation_energy_eV": 5.92, "layer_electron_affinity_eV": 4.17, "layer_magnetic_order": "none", "layer_thickness_between_outermost_nuclei_Å": 5.56, "layer_strain_when_freed_percent": {"least": -0.1, "greatest": 2.2}, "layer_spacing_in_the_crystal_Å": 7.27, "shortest_contact_between_layers_Å": 3.45}, "structure": {"free_layer": {"layer_group_in_its_standard_setting": "pm2_1b", "cell": {"a": 3.435, "b": 10.132, "gamma": 90.0}, "columns": ["element", "x", "y", "height_Å"], "atoms": [["Si", 0.0, 0.0687, -1.337], ["Si", 0.5, 0.7851, -0.295], ["Si", 0.5, 0.2851, 0.295], ["Si", 0.0, 0.5687, 1.337], ["P", 0.0, 0.2413, -2.78], ["P", 0.5, 0.9395, -1.926], ["P", 0.5, 0.357, -1.913], ["P", 0.0, 0.6495, -0.765], ["P", 0.0, 0.1495, 0.765], ["P", 0.5, 0.857, 1.913], ["P", 0.5, 0.4395, 1.926], ["P", 0.0, 0.7413, 2.78]], "relaxed_in": "r²SCAN+rVV10"}, "bulk_crystal": {"cell": {"a": 9.917, "b": 14.535, "c": 3.439}, "sites": [["Si", "4g", 0.093, 0.1505, 0], ["Si", "4h", 0.1895, 0.7661, 0.5], ["P", "4g", 0.1709, 0.2959, 0], ["P", "4g", 0.2277, 0.5529, 0], ["P", "4h", 0.0422, 0.8849, 0.5], ["P", "4h", 0.1109, 0.6145, 0.5]], "relaxed_in": "r²SCAN+rVV10", "starting_structure": "a calculated one from the Materials Project"}}, "ground_state": {"method": "r²SCAN+rVV10", "program": "dft", "energy_above_hull_meV_per_atom": 23, "magnetic_order": "none"}, "notes_on_the_results": {"notes": ["By an estimate from runs of rigid layers, the crystal would gain 0.8 meV/Å² by sliding its layers to another stacking.", "Where the edges lie is less sure than the gap, since other valleys may come close.", "In HSE06, by the DFT code, at the same positions and without spin–orbit coupling, the layer's gap is 2.24 eV, direct or nearly so. The crystal's gap in HSE06 is 1.87 eV.", "The shortest contact between the crystal's layers is P–P, which may be partly a chemical bond, unlike those in the van der Waals crystals of our tests.", "The remaining notes are on the crystal's structure and ground state.", "The crystal lies 23 meV per atom above another structure of this formula, a measured one (COD 8104412) in space group Pa-3, whose strongest bonds, judged by their lengths, form a three-dimensional network."]}, "run_times": {"this_property": ["r²SCAN+rVV10 single point, 3 runs: from 10 s to 13 s (both of those: 12 atoms, 21 k-points, cell with vacuum) on 4 vCPUs (AMD EPYC), summing to 34 s.", "r²SCAN+rVV10 single point, 11 runs (24 atoms, 42 k-points): 5 to 8 s each on 16 vCPUs (AMD EPYC), summing to 67 s.", "r²SCAN+rVV10 relaxation in a fixed cell, 5 runs (12 atoms, 21 k-points, cell with vacuum): from 6 s (6 steps) to 9 s (4 steps) on 16 vCPUs (AMD EPYC), summing to 37 s.", "r²SCAN+rVV10 single point with band energies, 3 runs (12 atoms, 21 k-points, cell with vacuum): from 7 s to 12 s (both of those: bands at 28 k-points) on 16 vCPUs (AMD EPYC), summing to 30 s.", "HSE06 single point with band energies, 2 runs: 16 s (12 atoms, 12 k-points, bands at 5 k-points, cell with vacuum) and 22 s (24 atoms, 32 k-points, bands at 4 k-points) on 32 vCPUs (AMD EPYC).", "Together these used 58 vCPU-minutes."]}}